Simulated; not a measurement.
{"formula": "Li4Sc3NpTe8", "space_group": "R-3m", "property": "band gap", "method": {"name": "HSE06, without phonons or spin–orbit coupling", "program": "dft", "known_error": "We have no test on such magnets, and in our tests on four magnetic dioxides of actinides HSE06 missed the measured gap by 0.3 eV on average."}, "notes": ["Whether the gap is direct is left open, since the calculated cell is nearly 4 copies of a smaller one, whose bands it folds together.", "Spin–orbit coupling, which is left out, splits the 5f bands of neptunium, and may change this gap markedly.", "HSE06 with spin–orbit coupling isn't set up here for magnets.", "The remaining notes are on the crystal's structure and ground state.", "A partly filled 5f shell has several states in r²SCAN, and a calculation can end in one that is up to 0.1 eV per atom above the lowest, with another gap and another ranking of the magnetic orders.", "The ground state's moments on neptunium are the spins alone, without the orbital moments that spin–orbit coupling brings. The real moments on neptunium, and their order, may be quite different, or they may vanish.", "The ground state's two gaps alone don't show whether spin–orbit coupling has inverted the bands.", "r²SCAN+rVV10 can choose the wrong magnetic order, or give one to a crystal that really has none."], "caution": "Some of these results are doubtful; see the notes after them.", "values": {"band_gap_eV": 0.94, "gap_type": null, "least_direct_gap_eV": null, "band_gap_with_spin_orbit_eV": null}, "structure": {"cell": {"a": 8.451, "c": 20.804}, "sites": [["Li", "3a", 0, 0, 0], ["Li", "9e", 0.5, 0, 0], ["Sc", "9d", 0.5, 0, 0.5], ["Np", "3b", 0, 0, 0.5], ["Te", "6c", 0, 0, 0.247], ["Te", "18h", 0.1588, 0.8412, 0.0834]], "relaxed_in": "r²SCAN+rVV10", "starting_structure": "a calculated one from the Alexandria database"}, "ground_state": {"method": "r²SCAN+rVV10", "program": "dft", "energy_above_hull_meV_per_atom": 26, "band_gap_eV": 0.33, "band_gap_with_spin_orbit_eV": 0.09, "magnetic_order": "ferromagnetic", "kind_of_order_is_decided_in_this_method": false}, "notes_on_the_results": {"notes": ["HSE06's state is the lower of two that were found with the d or f orbitals filled differently, by 2 meV per atom.", "The remaining notes are on the crystal's structure and ground state.", "The magnetic order is undecided, since the states that were compared may fill their orbitals differently."]}, "run_times": {"this_property": ["HSE06 single point with band energies, 2 runs (16 atoms, 16 k-points, bands at 2 k-points, spin-polarised): 3.9 to 6.9 min each on 16 vCPUs (Intel Xeon).", "PBEsol+U single point, 2 runs (16 atoms, 9 k-points, spin-polarised): 13 to 22 s each on 4 vCPUs (Intel Xeon).", "PBEsol+U search for the lowest filling of the orbitals (16 atoms, 9 k-points, spin-polarised, light settings): 1.8 min on 4 vCPUs (Intel Xeon).", "Together these used 3.0 vCPU-hours."]}}